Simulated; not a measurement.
{"material": "amorphous SiO₂/largely crystalline HfO₂ with an oxide layer of 50% Rb and 50% Zr", "family": "dipole layers between amorphous silica and largely crystalline hafnia", "design": {"dopant": "Rb", "codopant": "Zr", "share": 50}, "added_cations_1e14_per_cm2": {"Rb": 3.63, "Zr": 3.63}, "method": "Learned potentials made this structure. NEP89 quenched the two films, and PET-MAD relaxed them, and then, with every mass set to 25 u, melted the middle of the stack at 5000 K, held it at 3200 K for 4.5 ps, cooled it to 1400 K in 9 ps and then to 100 K, and relaxed it. r²SCAN at 500 eV (PAW, Γ point, dipole correction) then relaxed it for up to 12 steps, towards 0.12 eV/Å. Atoms tagged 0 stayed where the potentials put them, and those tagged 2 moved as one body. The undoped stacks' and crystalline oxides' values were calculated beforehand in the DFT code, with the same PAW files. A threshold shift is the vacuum step of a blank, which is the same stack with a layer of HfO₂, less this stack's.", "check_against_measurements": "This method missed its check: for six elements, differences between mean shifts were 0.32 V off, where 0.25 was allowed and predicting no change gives 0.44. That supports a large change's direction, and not its size. The other quantities are unchecked. No measured shift was compared for Rb. No measured shift was compared for Zr.", "limits": "There is no silicon channel, gate metal or fixed charge, and the layer was put at the interface by hand. The potentials have no explicit long-range electrostatics. PET-MAD's energies favour large dipoles more than r²SCAN's do, so it probably exaggerates differences between layers. The slab's free faces can set its gap. The melt's height is fixed by an assumed volume for each oxide, which the added thickness mostly repeats.", "note": "This is one small glass. Its step scatters from glass to glass by 0.6 to 1.2 V, depending on the layer, so only the mean of many is a prediction. A state's shares are as the DFT code divides it among the atoms, and another division would give other shares.", "zero_of_the_shifts": "The blank only adds HfO₂ to HfO₂, which should shift nothing, yet its vacuum step lies 0.26 ± 0.05 V from that of the stack with no layer, for an unknown cause. So the zero of these shifts is unsure by about that much, and those from the blank were mostly more negative than the measured ones.", "threshold_shift_of_all_cells_V": {"mean": -1.13, "standard_error": 0.084, "cells": 127, "mean_from_the_stack_with_no_layer": -0.869}, "r2SCAN": {"vacuum_step_hafnia_less_silica_eV": 0.854, "slab_gap_eV": 3.513, "highest_filled_state_shares": {"O": 0.95, "Si": 0.0, "Hf": 0.05, "Zr": 0.0, "Rb": 0.0}, "lowest_empty_state_shares": {"O": 0.68, "Si": 0.31, "Hf": 0.0, "Zr": 0.0, "Rb": 0.01}, "threshold_shift_V": -2.48, "largest_force_left_eV_per_angstrom": 0.099, "dopants": {"Rb": {"effective_coordination_number": 6.27, "oxygen_bond_angstrom": 2.937, "share_of_its_oxygens_on_Si": 0.5, "share_of_its_oxygens_on_Hf": 0.42}, "Zr": {"effective_coordination_number": 5.02, "oxygen_bond_angstrom": 2.063, "share_of_its_oxygens_on_Si": 0.38, "share_of_its_oxygens_on_Hf": 0.44}}, "Si_O_Si_bridges": 45, "oxygens_on_one_Si": 6, "O_O_bonds": 0}, "structure_from_the_learned_potentials": {"cell_angstrom": [10.5, 10.5, 29.0], "elements": "O O O Si O Si Si Si O O O O O O Si O Si Si O O O O O O Si O Si O O Si Si Si O Si O O O Si Si O O O O O O O O Si O O O Si O Si O O O O O O Si O Si O Si O Si O Si O Si O O O O O O O Hf O O O O O O Hf Hf Hf O Hf O Hf O O Hf O O O O O O O O O O Hf O O Hf O O O O Hf O Hf Hf O O O O Hf O Hf O O Hf O O O Hf Hf O O Hf Hf Hf Hf O Hf Hf O O Hf Zr Rb O O O Rb O O O Zr Zr O Rb Rb O O O Zr", "tags": "101000111111111001111000110001010101111100111011101011100000001001110000112112112122122211111222121211211222112211112222212112211111212222212221111111111111111111", "positions_angstrom": [[7.858, 6.236, 9.79], [4.009, 0.845, 5.614], [10.443, 2.666, 10.063], [4.506, 9.771, 5.728], [3.148, 3.468, 6.081], [2.521, 4.906, 6.677], [3.697, 5.041, 9.593], [9.162, 2.967, 9.117], [6.215, 9.83, 12.3], [0.181, 6.103, 10.575], [7.139, 1.716, 12.414], [0.378, 9.32, 15.181], [1.522, 8.058, 9.533], [8.401, 4.815, 14.354], [6.923, 0.351, 13.354], [4.399, 2.02, 7.974], [7.486, 9.611, 5.92], [4.183, 2.206, 9.634], [10.045, 1.373, 12.455], [3.375, 1.107, 10.521], [8.72, 6.37, 12.208], [7.993, 0.663, 5.779], [10.472, 0.589, 6.163], [8.596, 8.468, 5.506], [5.41, 8.995, 11.237], [5.291, 5.25, 9.888], [9.773, 7.464, 6.062], [3.448, 8.718, 5.017], [9.188, 4.302, 8.191], [2.786, 1.414, 12.053], [3.411, 1.947, 6.676], [8.507, 4.821, 12.771], [0.634, 7.739, 5.172], [0.119, 2.668, 11.719], [2.069, 1.305, 7.334], [3.872, 8.883, 11.653], [3.08, 4.312, 20.232], [9.155, 6.718, 10.68], [1.57, 6.975, 10.75], [7.941, 2.938, 10.129], [2.666, 6.396, 5.969], [0.243, 10.16, 8.559], [9.473, 8.252, 10.109], [3.305, 3.532, 9.912], [9.817, 3.983, 12.267], [9.349, 5.873, 5.989], [5.733, 9.693, 9.758], [2.631, 9.017, 12.712], [1.646, 7.765, 12.179], [8.902, 1.745, 8.057], [1.997, 0.005, 12.44], [9.834, 4.478, 6.702], [6.023, 7.477, 11.211], [6.848, 2.861, 11.319], [2.853, 6.031, 10.551], [1.863, 9.152, 6.858], [10.144, 7.732, 7.638], [6.03, 9.548, 5.147], [9.42, 3.087, 5.897], [0.948, 4.583, 6.851], [9.185, 1.55, 6.457], [3.348, 5.159, 8.035], [6.255, 6.545, 9.901], [7.209, 9.273, 7.483], [2.166, 7.961, 5.743], [5.56, 2.464, 10.443], [0.111, 8.564, 8.937], [7.082, 4.278, 12.103], [1.078, 0.036, 7.219], [4.611, 9.432, 7.326], [5.838, 8.989, 8.281], [5.655, 7.423, 8.669], [0.875, 10.004, 18.001], [5.721, 7.782, 20.319], [1.668, 4.316, 23.93], [5.794, 6.072, 18.29], [0.517, 0.769, 20.338], [4.107, 0.807, 23.98], [9.673, 0.801, 18.654], [8.324, 4.414, 19.853], [1.703, 2.569, 21.974], [0.503, 5.93, 18.342], [1.667, 0.816, 23.927], [6.919, 7.81, 23.931], [8.34, 0.88, 20.19], [5.544, 4.31, 22.457], [0.296, 4.312, 22.455], [8.212, 6.059, 23.555], [0.557, 4.219, 20.284], [7.215, 2.596, 19.819], [8.321, 10.14, 13.687], [1.794, 6.11, 19.806], [8.358, 9.947, 18.139], [4.109, 4.309, 23.981], [5.544, 0.808, 22.458], [9.357, 0.812, 23.983], [0.207, 3.945, 16.378], [1.705, 9.56, 21.973], [3.038, 0.676, 19.685], [9.36, 4.311, 23.98], [3.913, 1.788, 13.128], [3.794, 0.891, 16.495], [9.676, 2.564, 22.165], [5.723, 2.632, 18.361], [1.349, 1.194, 15.391], [8.211, 9.559, 23.556], [9.681, 9.564, 22.167], [4.428, 2.559, 22.167], [7.173, 9.548, 19.737], [0.629, 2.436, 18.359], [6.954, 6.061, 21.971], [9.679, 6.061, 22.161], [0.574, 7.847, 20.34], [4.454, 7.727, 18.559], [8.17, 7.751, 19.639], [9.895, 4.284, 18.385], [8.21, 2.561, 23.558], [4.429, 9.558, 22.165], [6.955, 9.555, 21.974], [6.919, 4.313, 23.927], [1.669, 7.81, 23.924], [4.472, 4.372, 18.79], [1.705, 6.058, 21.968], [1.773, 2.767, 16.524], [8.368, 4.998, 17.227], [4.429, 6.058, 22.164], [0.293, 0.814, 22.457], [3.207, 3.58, 15.455], [8.544, 2.461, 18.115], [5.793, 4.306, 20.34], [1.659, 9.502, 19.829], [1.938, 2.576, 19.91], [9.361, 7.809, 23.977], [5.804, 0.872, 20.247], [0.296, 7.81, 22.452], [5.547, 7.808, 22.458], [2.96, 6.058, 23.553], [2.959, 2.56, 23.556], [4.109, 7.808, 23.981], [7.152, 6.121, 19.86], [2.96, 9.557, 23.555], [6.953, 2.559, 21.974], [6.916, 0.809, 23.927], [4.602, 0.908, 18.477], [4.645, 2.127, 15.018], [1.414, 6.039, 14.894], [3.02, 7.966, 19.89], [9.056, 1.765, 15.413], [3.158, 2.841, 18.192], [6.003, 6.277, 15.196], [2.96, 8.873, 14.271], [6.187, 3.34, 15.514], [1.711, 2.65, 12.008], [10.043, 0.495, 14.334], [8.146, 3.48, 15.94], [3.281, 5.965, 18.307], [9.435, 7.78, 17.101], [8.481, 0.127, 10.504], [3.268, 8.571, 17.144], [5.538, 9.568, 18.376], [6.008, 0.671, 14.597], [2.148, 9.796, 16.026]]}, "structure_after_r2SCAN": {"cell_angstrom": [10.5, 10.5, 29.0], "elements": "O O O Si O Si Si Si O O O O O O Si O Si Si O O O O O O Si O Si O O Si Si Si O Si O O O Si Si O O O O O O O O Si O O O Si O Si O O O O O O Si O Si O Si O Si O Si O Si O O O O O O O Hf O O O O O O Hf Hf Hf O Hf O Hf O O Hf O O O O O O O O O O Hf O O Hf O O O O Hf O Hf Hf O O O O Hf O Hf O O Hf O O O Hf Hf O O Hf Hf Hf Hf O Hf Hf O O Hf Zr Rb O O O Rb O O O Zr Zr O Rb Rb O O O Zr", "tags": "101000111111111001111000110001010101111100111011101011100000001001110000112112112122122211111222121211211222112211112222212112211111212222212221111111111111111111", "positions_angstrom": [[7.848, 6.252, 9.72], [4.009, 0.845, 5.614], [10.503, 2.712, 9.967], [4.506, 9.771, 5.728], [3.148, 3.468, 6.081], [2.521, 4.906, 6.677], [3.697, 5.039, 9.597], [9.172, 2.963, 9.103], [5.924, 9.941, 12.296], [0.156, 6.071, 10.413], [7.046, 1.755, 12.416], [0.249, 9.335, 14.882], [1.537, 8.034, 9.468], [8.32, 4.878, 14.221], [6.762, 0.383, 13.335], [4.399, 2.02, 7.974], [7.486, 9.611, 5.92], [4.183, 2.204, 9.615], [9.944, 1.35, 12.251], [3.346, 1.081, 10.42], [8.745, 6.395, 12.116], [7.993, 0.663, 5.779], [10.472, 0.589, 6.163], [8.596, 8.468, 5.506], [5.318, 9.0, 11.2], [5.28, 5.277, 9.906], [9.773, 7.464, 6.062], [3.448, 8.718, 5.017], [9.188, 4.302, 8.191], [2.726, 1.37, 11.94], [3.411, 1.947, 6.676], [8.504, 4.852, 12.665], [0.634, 7.739, 5.172], [0.088, 2.664, 11.623], [2.069, 1.305, 7.334], [3.767, 8.745, 11.493], [2.833, 4.384, 19.86], [9.159, 6.72, 10.593], [1.532, 6.941, 10.681], [7.978, 2.867, 10.135], [2.666, 6.396, 5.969], [0.243, 10.16, 8.559], [9.482, 8.268, 10.088], [3.316, 3.53, 9.915], [9.793, 3.98, 12.171], [9.349, 5.873, 5.989], [5.7, 9.706, 9.735], [2.545, 8.967, 12.577], [1.52, 7.742, 12.092], [8.902, 1.745, 8.057], [1.943, -0.042, 12.262], [9.834, 4.478, 6.702], [6.066, 7.535, 11.199], [6.837, 2.871, 11.285], [2.824, 6.007, 10.538], [1.863, 9.152, 6.858], [10.144, 7.732, 7.638], [6.03, 9.548, 5.147], [9.42, 3.087, 5.897], [0.948, 4.583, 6.851], [9.185, 1.55, 6.457], [3.348, 5.159, 8.035], [6.256, 6.562, 9.908], [7.209, 9.273, 7.483], [2.166, 7.961, 5.743], [5.576, 2.462, 10.375], [0.12, 8.57, 8.929], [7.08, 4.329, 11.968], [1.078, 0.036, 7.219], [4.611, 9.432, 7.326], [5.838, 8.989, 8.281], [5.655, 7.423, 8.669], [0.658, 10.13, 17.618], [5.488, 7.842, 19.951], [1.401, 4.395, 23.55], [5.532, 6.136, 17.922], [0.254, 0.828, 19.948], [3.84, 0.886, 23.6], [9.417, 0.881, 18.261], [8.092, 4.474, 19.549], [1.436, 2.648, 21.594], [0.26, 6.043, 17.957], [1.4, 0.895, 23.547], [6.653, 7.889, 23.551], [8.088, 0.95, 19.797], [5.278, 4.389, 22.077], [0.029, 4.392, 22.075], [7.946, 6.138, 23.175], [0.315, 4.318, 19.908], [6.959, 2.675, 19.465], [8.144, 10.091, 13.52], [1.546, 6.201, 19.449], [8.127, 10.007, 17.753], [3.843, 4.388, 23.601], [5.277, 0.887, 22.078], [9.09, 0.891, 23.603], [-0.045, 4.017, 16.055], [1.438, 9.64, 21.593], [2.788, 0.74, 19.36], [9.093, 4.39, 23.601], [3.88, 1.756, 12.973], [3.561, 0.918, 16.215], [9.409, 2.643, 21.785], [5.477, 2.689, 17.965], [1.163, 1.28, 15.044], [7.944, 9.638, 23.176], [9.414, 9.643, 21.787], [4.161, 2.638, 21.788], [6.953, 9.607, 19.367], [0.381, 2.522, 18.006], [6.688, 6.14, 21.592], [9.412, 6.14, 21.782], [0.317, 7.929, 19.946], [4.23, 7.783, 18.27], [7.919, 7.806, 19.243], [9.673, 4.393, 18.093], [7.943, 2.64, 23.178], [4.162, 9.637, 21.785], [6.689, 9.634, 21.594], [6.652, 4.392, 23.548], [1.402, 7.888, 23.544], [4.208, 4.432, 18.418], [1.438, 6.136, 21.589], [1.517, 2.842, 16.194], [8.103, 5.082, 16.975], [4.163, 6.138, 21.785], [0.026, 0.893, 22.078], [3.058, 3.649, 15.242], [8.302, 2.568, 17.773], [5.543, 4.374, 19.947], [1.415, 9.562, 19.468], [1.689, 2.631, 19.553], [9.094, 7.888, 23.597], [5.56, 0.963, 19.888], [0.029, 7.889, 22.073], [5.281, 7.887, 22.078], [2.693, 6.137, 23.173], [2.692, 2.639, 23.176], [3.842, 7.887, 23.601], [6.913, 6.171, 19.484], [2.694, 9.636, 23.175], [6.686, 2.638, 21.595], [6.649, 0.888, 23.548], [4.366, 0.959, 18.184], [4.507, 2.204, 14.856], [1.54, 6.335, 15.324], [2.783, 8.017, 19.589], [8.89, 1.734, 15.256], [2.905, 2.883, 17.855], [5.777, 6.213, 14.89], [2.899, 8.862, 14.12], [6.044, 3.447, 15.186], [1.667, 2.611, 11.945], [9.866, 0.49, 14.134], [7.98, 3.502, 15.74], [3.019, 6.041, 17.931], [9.032, 7.803, 16.59], [8.338, 0.076, 10.487], [2.972, 8.655, 16.937], [5.297, 9.629, 18.048], [5.918, 0.71, 14.622], [1.966, 9.896, 15.796]]}, "run_times": ["melt and quench of 2 cells with the learned potential PET-MAD, 64 runs (162 atoms): 2,123 to 4,220 s each on 4 vCPUs (AMD EPYC, Intel Xeon).", "r²SCAN relaxation, 127 runs (162 atoms): 100 to 1,238 s each on 16 vCPUs (AMD EPYC, Intel Xeon).", "HSE06 single point, 4 runs (162 atoms): 411 to 592 s each on 16 vCPUs (AMD EPYC)."]}